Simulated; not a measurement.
{"property": "how strain changes a hop's barrier", "host": "zinc-blende GaP", "formula": "GaP", "defect": "an interstitial Li", "symbol": "Li_i", "method": "Plane-wave PAW DFT, in a supercell of 256 sites with one k-point away from Γ, Gaussian smearing of 0.01 eV and no symmetry, at 0 K and without vibrations, dispersion or spin–orbit coupling. The starts are the lowest form and the highest saddle of the lowest path for long-range travel that a search with elastic bands had found in r²SCAN, without strain and with an older build. r²SCAN relaxed the atoms to 0.005 eV/Å without strain, and to 0.01 at each strain of the series. The saddle, to twice those forces, came from a minimum-mode search that tested its curvature and order once but not its ends, and was mostly followed by relaxations across that mode and our own Newton steps along it. HSE06 and PBEsol each moved the atoms again, without strain. Each method has its own lattice and elastic constants, and its cutoff's middle is 450 eV in r²SCAN, 390 eV in HSE06 and 390 eV in PBEsol. Each relaxed cell was searched for lower electronic states. A strained one starts from the unstrained structure and magnetic order, so another form may come lower under strain. Dipoles come from the stress less the perfect supercell's, averaged over the defect's own symmetry. Charged formation energies have Kumagai and Oba's correction, with r²SCAN's static permittivity and its slope in the strain. Their dipoles take the band edge's own slope, in place of the program's estimated offset. A barrier is a plain difference of energies.", "known_error": "This kind missed its check against measurements. The main methods missed five measured migration volumes, all small, by 93% of their mean size on average. Only one was in a host with a gap, germanium, where r²SCAN has the right sign but over twice the size. No saddle's anisotropy was checked. A migration volume can depend on the supercell's size, mostly in oxides and Ge. In r²SCAN a larger supercell changed 13 of 77 migration volumes by over 10% and 0.5 Å³, with a median of 19% among those. Ten of them were among the 32 in oxides, and two among the five in Ge.", "definitions": "Strain and stress are positive in tension. The conventional cell's a lies along x and its b in the plane of x and y, and tensors are listed as xx, yy, zz, yz, xz and xy. The elastic dipole is minus the formation energy's slope in the strain, with the atoms' chemical potentials fixed. The relaxation volume is that energy's slope in the pressure, where 1 Å³ is 6.24 meV/GPa. It's the crystal's change of volume at a fixed number of sites. An atom's listed neighbours are only its nearest, and may leave out bonds that are over about a tenth longer. A charged defect's values depend on where its electrons go, and have the Fermi level tied to the valence band's top unless they name the conduction band. Where a strain splits either edge, dipoles and slopes take its mean. The barrier is the saddle's energy over the lowest form's, which needn't lie beside it, and leaves out the defect's formation. The migration dipole is the saddle's less the mean over the lowest form's orientations, and a positive migration volume means that pressure raises the barrier. Under biaxial strain the crystal is a film on the named plane with a free face, and under uniaxial stress a bar along the named direction with free sides, both by linear elasticity. Slopes are for the printed orientation under each equivalent plane or direction. The series takes at each sign the one that lowers the energy most, as if the defect could turn, and does so for the form and the saddle separately, so it gives the easiest copy of this hop, which needn't be enough for long-range travel. The barrier's slopes hold only while a strain splits the lowest form's orientations by less than kT.", "notes": ["This charge needn't be the stable one at a given Fermi level."], "host_crystal": {"space_group": "F-43m", "a_b_c_Å": {"r²SCAN": [5.452, 5.452, 5.452], "HSE06": [5.465, 5.465, 5.465], "PBEsol": [5.438, 5.438, 5.438]}, "volume_per_atom_Å3": {"r²SCAN": 20.26, "HSE06": 20.4, "PBEsol": 20.1}, "bulk_modulus_GPa": {"r²SCAN": 88, "HSE06": 88, "PBEsol": 85}, "elastic_constants_in_r²SCAN_GPa": {"C11": 142, "C12": 61, "C44": 73}, "band_gap_eV": {"r²SCAN": 1.85, "HSE06": 2.27, "PBEsol": 1.46}, "gap_under_pressure_meV_per_GPa": {"r²SCAN": -19.1, "HSE06": -20.1, "PBEsol": -21.1}}, "lowest_form": {"charge": 1, "net_spin_μB": 0, "structure_in_r²SCAN": {"point_group_within_0.04_Å": "-43m", "in_words": "One Li lies between the sites, with 4 P at 2.40 Å and 6 Ga at 2.79 Å.", "nearest_atoms_Å": ["Li 0.00 0.00 0.00", "P -1.38 1.38 -1.38", "P -1.38 -1.38 1.38", "P 1.38 1.38 1.38", "P 1.38 -1.38 -1.38", "Ga 0.00 0.00 2.79", "Ga 0.00 0.00 -2.79", "Ga 0.00 -2.79 0.00", "Ga 2.79 0.00 0.00", "Ga -2.79 0.00 0.00", "Ga 0.00 2.79 0.00"]}, "Bader_charges_and_volumes_in_r²SCAN": "Li +0.86 e and 3.0 Å³; the perfect host's Ga +0.92 e and 14.7 Å³; the perfect host's P -0.92 e and 25.8 Å³", "elastic_dipole_eV": {"r²SCAN": [4.8, 4.8, 4.8, 0.0, 0.0, 0.0], "HSE06": [4.6, 4.6, 4.6, 0.0, 0.0, 0.0], "PBEsol": [4.6, 4.6, 4.6, 0.0, 0.0, 0.0]}, "relaxation_volume_Å3": {"r²SCAN": 8.8, "HSE06": 8.4, "PBEsol": 8.7}, "relaxation_volume_with_the_Fermi_level_at_the_conduction_band_Å3": {"r²SCAN": 5.7, "HSE06": 5.2, "PBEsol": 5.3}}, "saddle": {"charge": 1, "net_spin_μB": 0, "structure_in_r²SCAN": {"point_group_within_0.04_Å": "3m", "in_words": "One Li lies between the sites, with 3 P at 2.32 Å and 3 Ga at 2.42 Å.", "nearest_atoms_Å": ["Li 0.00 0.00 0.00", "P -0.67 -2.11 0.67", "P 2.11 0.67 0.67", "P -0.67 0.67 -2.11", "Ga -2.16 -0.78 -0.78", "Ga 0.78 2.16 -0.78", "Ga 0.78 -0.78 2.16"]}, "Bader_charges_and_volumes_in_r²SCAN": "Li +0.85 e and 3.1 Å³", "elastic_dipole_eV": {"r²SCAN": [6.0, 6.0, 6.0, -1.0, 1.0, 1.0], "HSE06": [5.7, 5.7, 5.7, -1.0, 1.0, 1.0], "PBEsol": [5.7, 5.7, 5.7, -1.0, 1.0, 1.0]}, "relaxation_volume_Å3": {"r²SCAN": 10.9, "HSE06": 10.4, "PBEsol": 10.8}, "relaxation_volume_with_the_Fermi_level_at_the_conduction_band_Å3": {"r²SCAN": 7.8, "HSE06": 7.2, "PBEsol": 7.4}}, "hop": {"largest_moves_between_its_ends": "Li by (-1.4, 1.4, 1.4) Å", "barrier_eV": {"r²SCAN": 0.65, "HSE06": 0.65, "PBEsol": 0.61}, "migration_dipole_eV": {"r²SCAN": [1.2, 1.2, 1.2, -1.0, 1.0, 1.0], "HSE06": [1.1, 1.1, 1.1, -1.0, 1.0, 1.0], "PBEsol": [1.1, 1.1, 1.1, -1.0, 1.0, 1.0]}, "migration_volume_Å3": {"r²SCAN": 2.1, "HSE06": 2.0, "PBEsol": 2.1}, "slopes_of_the_barrier": {"meV_per_%_of_biaxial_strain": {"(0 0 1), (0 1 0), (1 0 0)": {"r²SCAN": -13, "HSE06": -13, "PBEsol": -12}}, "meV_per_%_of_strain_under_uniaxial_stress": {"[1 1 0], [0 1 -1], [1 0 1]": {"r²SCAN": -17, "HSE06": -17, "PBEsol": -16}, "[1 -1 0], [1 0 -1], [0 1 1]": {"r²SCAN": 4, "HSE06": 4, "PBEsol": 4}}}, "classical_rates_with_an_assumed_prefactor_of_1e13_per_s": {"at_400_°C": {"log10_of_hops_per_s": {"r²SCAN": 8.1, "HSE06": 8.2, "PBEsol": 8.4}, "factor_at_1_GPa_of_pressure": {"r²SCAN": 0.79, "HSE06": 0.8, "PBEsol": 0.8}, "range_of_the_methods_in_decades": 0.3}}}, "agreement_of_the_methods": "Each of the defect's volumes and slopes has 3 methods. Of the 7 that aren't close to zero, they agree on every sign, and their range is a median 5% of the largest size.", "series_in_r²SCAN": {"hydrostatic_pressure": {"volume_change_%": [-1.5, 0.0, 1.5], "pressure_GPa": [1.36, 0.0, -1.27], "lowest_form": {"mean_distance_from_Li_to_its_4_nearest_P_Å": [2.385, 2.396, 2.407]}, "saddle": {"mean_distance_from_Li_to_its_3_nearest_P_Å": [2.307, 2.318, 2.329]}, "barrier_eV": [0.668, 0.65, 0.632]}, "biaxial_strain_on_(0 0 1)_unless_another_is_named": {"strain_%": [-2.0, -1.0, 0.0, 1.0, 2.0], "stress_GPa": [-3.24, -1.57, 0.0, 1.46, 2.83], "volume_change_per_unit_strain": 1.15, "lowest_form": {"mean_distance_from_Li_to_its_4_nearest_P_Å": [2.379, 2.387, 2.396, 2.404, 2.413]}, "saddle": {"mean_distance_from_Li_to_its_3_nearest_P_Å": [2.299, 2.31, 2.318, 2.326, 2.335]}, "barrier_eV": [0.674, 0.663, 0.65, 0.636, 0.62]}, "uniaxial_stress_along_[1 1 0]_unless_another_is_named": {"strain_%": [-1.0, 0.0, 1.0], "stress_GPa": [-1.52, 0.0, 1.45], "volume_change_per_unit_strain": 0.56, "lowest_form": {"mean_distance_from_Li_to_its_4_nearest_P_Å": [2.392, 2.396, 2.4]}, "saddle": {"direction": ["[1 -1 0]", null, "[1 1 0]"], "mean_distance_from_Li_to_its_3_nearest_P_Å": [2.316, 2.318, 2.325]}, "barrier_eV": [0.645, 0.65, 0.633]}}, "run_times": ["r²SCAN relaxation and search for lower states of the perfect supercell, in the DFT code (256 atoms): 176 s on 32 vCPUs (AMD EPYC).", "r²SCAN relaxation and search for lower states, in the DFT code (257 atoms): 345 s on 32 vCPUs (AMD EPYC 9755).", "r²SCAN relaxations and searches for lower states under strain of the perfect supercell, in the DFT code, 4 runs (256 atoms): 316 to 649 s each on 32 vCPUs (AMD EPYC).", "r²SCAN relaxations and searches for lower states under strain, in the DFT code (257 atoms): 2,418 s on 32 vCPUs (AMD EPYC 9755).", "r²SCAN saddle search and search for lower states, in the DFT code (257 atoms): 1,314 s on 32 vCPUs (Intel Xeon).", "r²SCAN saddle searches and searches for lower states under strain, in the DFT code (257 atoms): 2,525 s on 32 vCPUs (AMD EPYC 9755).", "HSE06 relaxation and search for lower states of the perfect supercell, in the DFT code (256 atoms): 56 s on one H200.", "HSE06 relaxation and search for lower states, in the DFT code (257 atoms): 1,593 s on 32 vCPUs (Intel Xeon).", "HSE06 saddle search and search for lower states, in the DFT code (257 atoms): 2,180 s on 32 vCPUs (Intel Xeon).", "PBEsol relaxation and search for lower states of the perfect supercell, in the DFT code (256 atoms): 196 s on 16 vCPUs (AMD EPYC).", "PBEsol relaxation and search for lower states, in the DFT code (257 atoms): 250 s on 16 vCPUs (AMD EPYC).", "PBEsol saddle search and search for lower states, in the DFT code (257 atoms): 493 s on 16 vCPUs (Intel Xeon)."]}